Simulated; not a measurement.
{"formula": "Sr2Ir3Zn9", "space_group": "C2/c", "property": "electric field gradients and quadrupole couplings", "method": {"name": "r²SCAN", "program": "dft", "known_error": "These runs use's own PAW data, which differ from the ground state's."}, "notes": ["The gradients are for atoms at rest. Vzz is the tensor's principal value of largest size. A coupling is the size of eQVzz/h, for the isotope's tabulated quadrupole moment Q (Stone, IAEA, INDC(NDS)-0833, 2021). A site's number counts its element's sites in the structure's order.", "Spin–orbit coupling is left out, which can move the gradients at and beside Ir. In our tests it moved some heavy elements' by next to nothing, and Bi's in Bi₂Se₃ by over half."], "caution": "Some of these results are doubtful; see the notes after them.", "structure": {"cell": {"a": 13.426, "b": 7.628, "c": 10.823, "beta": 116.94}, "sites": [["Sr", "8f", 0.174, 0.0887, 0.2454], ["Ir", "4c", 0.25, 0.25, 0], ["Ir", "8f", 0.0854, 0.2395, 0.5013], ["Zn", "4e", 0, 0.3581, 0.25], ["Zn", "8f", 0.0618, 0.0874, 0.9333], ["Zn", "8f", 0.084, 0.4179, 0.0067], ["Zn", "8f", 0.1024, 0.3023, 0.7474], ["Zn", "8f", 0.2255, 0.4185, 0.4448]], "relaxed_in": "r²SCAN", "starting_structure": "a calculated one from the Alexandria database"}, "values": {"sites": {"Sr": {"Vzz_1e21_V_per_m2": -4.04, "asymmetry": 0.65, "isotope": "87Sr", "quadrupole_coupling_size_MHz": 29.8, "highest_NQR_line_MHz": 4.79}, "Ir1": {"Vzz_1e21_V_per_m2": -7.07, "asymmetry": 0.53, "Vzz_axis": "at 59° to its shortest bond (to Zn)", "isotope": "191Ir", "quadrupole_coupling_size_MHz": 139, "highest_NQR_line_MHz": 72.9}, "Ir2": {"Vzz_1e21_V_per_m2": 7.45, "asymmetry": 0.46, "Vzz_axis": "at 67° to its shortest bond (to Zn)", "isotope": "191Ir", "quadrupole_coupling_size_MHz": 147, "highest_NQR_line_MHz": 76.0}, "Zn1": {"Vzz_1e21_V_per_m2": -10.9, "asymmetry": 0.24, "isotope": "67Zn", "quadrupole_coupling_size_MHz": 32.0, "highest_NQR_line_MHz": 9.51}, "Zn2": {"Vzz_1e21_V_per_m2": 9.25, "asymmetry": 0.05, "isotope": "67Zn", "quadrupole_coupling_size_MHz": 27.3, "highest_NQR_line_MHz": 8.18}, "Zn3": {"Vzz_1e21_V_per_m2": 10.5, "asymmetry": 0.08, "isotope": "67Zn", "quadrupole_coupling_size_MHz": 30.9, "highest_NQR_line_MHz": 9.26}, "Zn4": {"Vzz_1e21_V_per_m2": -10.3, "asymmetry": 0.17, "isotope": "67Zn", "quadrupole_coupling_size_MHz": 30.4, "highest_NQR_line_MHz": 9.07}, "Zn5": {"Vzz_1e21_V_per_m2": 10.4, "asymmetry": 0.1, "isotope": "67Zn", "quadrupole_coupling_size_MHz": 30.6, "highest_NQR_line_MHz": 9.17}}}, "ground_state": {"method": "r²SCAN", "program": "dft", "energy_above_hull_meV_per_atom": 43, "magnetic_order": "none"}, "notes_on_the_results": {"notes": ["At Ir1, a coarser mesh of k-points changes the gradient by 9%.", "At Ir2, a coarser mesh of k-points changes the gradient by 6%.", "By Löwdin's projections in the DFT code, Ir1's d orbitals hold 8.58 electrons, and dxy + dx²−y² − (dxz + dyz)/2 − dz² is +0.01, with z along the axis of Vzz; Ir2's d orbitals hold 8.55 electrons, and dxy + dx²−y² − (dxz + dyz)/2 − dz² is 0.00, with z along the axis of Vzz. These counts move charge from anions to cations, so they compare only between sites with like neighbours, and to about 0.03 electron. A positive imbalance makes Vzz more positive, but uneven p orbitals, which aren't counted, often outweigh it.", "The gradient at Ir1 and Ir2 is less sure than the known error says.", "At Sr, Zn1, Zn2, Zn3, Zn4 and Zn5, a coarser mesh of k-points may change the gradient by up to a quarter, or by 0.04 × 10²¹ V/m² where it is small."]}, "run_times": {"this_property": ["r²SCAN single point with electric field gradients (28 atoms, 240 k-points): 1.7 min on 16 vCPUs (Intel Xeon).", "r²SCAN single point with electric field gradients on a coarser k-mesh as a check (28 atoms, 108 k-points): 74 s on 4 vCPUs (Intel Xeon).", "r²SCAN single point (28 atoms, 200 k-points): 4.5 min on 16 vCPUs (Intel Xeon).", "Together these used 1.7 vCPU-hours."]}}